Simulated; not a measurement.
{"formula": "RbCrV2O7", "space_group": "P2/c", "property": "electric field gradients and quadrupole couplings", "method": {"name": "r²SCAN+U (U = 1 eV on Cr and 1 eV on V)", "program": "dft", "known_error": "In our tests on 74 crystals, none a known magnet or with a U, 83 quadrupole couplings lay typically 10% from the measured ones, but small ones can be far off, and in four salts with nearly degenerate d orbitals Fe's Mössbauer splittings were mostly 1.6 to 3 times too large."}, "notes": ["The gradients are for atoms at rest. Vzz is the tensor's principal value of largest size. A coupling is the size of eQVzz/h, for the isotope's tabulated quadrupole moment Q (Stone, IAEA, INDC(NDS)-0833, 2021). A site's number counts its element's sites in the structure's order.", "The gradients are those of the magnetic state, whose order, uneven filling of the orbitals or slight distortion can give a site a gradient or an asymmetry that the structure's symmetry forbids. Where it makes a site's atoms differ, the largest is given. An NQR line leaves out the hyperfine field of that order, which would split it.", "The remaining notes are on the crystal's structure and ground state.", "In our tests on oxides, the gap in r²SCAN with a U missed measured ones by 0.5 eV on average, and was about as often too wide as too narrow.", "r²SCAN+U can choose the wrong magnetic order, or give one to a crystal that really has none."], "caution": "Some of these results are doubtful; see the notes after them.", "structure": {"cell": {"a": 8.411, "b": 4.868, "c": 6.865, "beta": 101.07}, "sites": [["Rb", "2e", 0, 0.3911, 0.25], ["Cr", "2b", 0.5, 0.5, 0], ["V", "4g", 0.3305, 0.0036, 0.1239], ["O", "2f", 0.5, 0.7144, 0.25], ["O", "4g", 0.1543, 0.1231, 0.6219], ["O", "4g", 0.2966, 0.3219, 0.0214], ["O", "4g", 0.3886, 0.1593, 0.3882]], "relaxed_in": "r²SCAN+U (U = 1 eV on Cr and 1 eV on V)", "starting_structure": "a calculated one from the Materials Project"}, "values": {"sites": {"Rb": {"Vzz_1e21_V_per_m2": 3.78, "asymmetry": 0.74, "isotope": "87Rb", "quadrupole_coupling_size_MHz": 12.2, "highest_NQR_line_MHz": 6.63}, "Cr": {"Vzz_1e21_V_per_m2": -2.86, "asymmetry": 0.94, "isotope": "53Cr", "quadrupole_coupling_size_MHz": 10.4, "highest_NQR_line_MHz": 5.91}, "V": {"Vzz_1e21_V_per_m2": -3.96, "asymmetry": 0.33, "Vzz_axis": "towards a neighbouring O", "isotope": "51V", "quadrupole_coupling_size_MHz": 4.98, "highest_NQR_line_MHz": 1.05}, "O1": {"Vzz_1e21_V_per_m2": -3.88, "asymmetry": 0.07, "isotope": "17O", "quadrupole_coupling_size_MHz": 2.4, "highest_NQR_line_MHz": 0.72}, "O2": {"Vzz_1e21_V_per_m2": 1.8, "asymmetry": 0.72, "isotope": "17O", "quadrupole_coupling_size_MHz": 1.12, "highest_NQR_line_MHz": 0.31}, "O3": {"Vzz_1e21_V_per_m2": -2.24, "asymmetry": 0.19, "isotope": "17O", "quadrupole_coupling_size_MHz": 1.39, "highest_NQR_line_MHz": 0.413}, "O4": {"Vzz_1e21_V_per_m2": -5.7, "asymmetry": 0.57, "isotope": "17O", "quadrupole_coupling_size_MHz": 3.53, "highest_NQR_line_MHz": 1.0}}}, "ground_state": {"method": "r²SCAN+U", "program": "dft", "energy_above_hull_meV_per_atom": 4, "magnetic_order": "ferromagnetic", "kind_of_order_is_decided_in_this_method": false}, "notes_on_the_results": {"notes": ["By Löwdin's projections, V's d orbitals hold 3.22 electrons, and dxy + dx²−y² − (dxz + dyz)/2 − dz² is −0.08, with z along the axis of Vzz. These counts move charge from anions to cations, so they compare only between sites with like neighbours, and to about 0.03 electron. A positive imbalance makes Vzz more positive, but uneven p orbitals, which aren't counted, often outweigh it.", "Where the asymmetry is near 1, Vzz's sign and axis say little.", "The remaining notes are on the crystal's structure and ground state.", "The magnetic order is undecided, since the lowest states are too close to rank with confidence."]}, "run_times": {"this_property": ["r²SCAN+U single point with electric field gradients (22 atoms, 192 k-points, spin-polarised): 49 s on 16 vCPUs (AMD EPYC).", "r²SCAN+U single point (22 atoms, 192 k-points, spin-polarised): 52 s on 16 vCPUs (AMD EPYC).", "Together these used 27 vCPU-minutes."]}}